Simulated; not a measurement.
{"formula": "Mg(N3)2·6H2O", "space_group": "Fmmm", "property": "relaxed structure and formation energy", "method": {"name": "r²SCAN+rVV10", "program": "dft", "known_error": "On molecular and organic crystals with hydrogen in our tests, none with a Hubbard U, it put 14 formation energies 0.1 eV per atom below their measured enthalpies, and made volumes 5% too small, on average. Its competing phases and elements may have used any of our builds. Put on one zero, their energies agreed within 0.13 meV per atom in nine of ten, but about one magnetic run in fifty ended in another state."}, "notes": ["A learned potential took the relaxation's first steps, and DFT finished it. No distortion of lower symmetry was looked for, except any that an order of spins or orbitals brings, so the crystal may be unstable against one.", "The hull is built from a list of measured and predicted phases of these elements, in the same method. Most of those were relaxed by a learned potential and then loosely by DFT, which in a few left the potential's cell as it was.", "The formation energy leaves out zero-point energy, which matters with so much hydrogen.", "The cohesive energy is relative to free atoms, and not to free molecules.", "A label such as O1 counts that element's sites, in the structure's order.", "The formation energy is relative to hcp Mg, O₂ molecules, N₂ molecules and H₂ molecules.", "Our list of phases has no other structure of this formula, so none was compared.", "r²SCAN makes azides too stable beside N₂. In our tests without dispersion, 11 metal azides all came out below their measured formation enthalpies (Gray and Waddington, 1956, Proc. R. Soc. Lond. A 235, 106), by 0.5 to 1.1 eV for each N₃ group. So an azide can seem stable though the real one would release energy by giving off N₂.", "In a crystal of molecules, the gap in r²SCAN+rVV10 was typically 35 to 45% narrower than by G₀W₀ in our tests."], "values": {"formation_energy_eV_per_atom": -0.793, "energy_above_hull_meV_per_atom": 152, "cohesive_energy_eV_per_atom": 3.82, "band_gap_eV": 5.05, "gap_is_direct": false, "least_direct_gap_eV": 5.1, "density_g_per_cm3": 1.55, "volume_Å3_per_atom": 9.28, "magnetic_order": "none", "dimensions_of_bonding": 0, "is_polar": false, "nearest_neighbours_Å": {"O–H": 0.97, "N–N": 1.17, "Mg–O": 2.02}, "neighbours": {"Mg": "6 O (2 at 2.02 and 4 at 2.08 Å) [MgO₆ octahedron, angles 86 to 94°]", "O1 and O2": "2 H at 0.97 to 0.98 Å (106 to 107° apart) and 1 Mg at 2.02 to 2.08 Å", "N1": "2 N at 1.17 Å (180° apart)", "N2": "1 N at 1.17 Å", "H1 and H2": "1 O at 0.97 to 0.98 Å, facing 1 N at 1.79 to 1.89 Å (O–H···N 171 to 175°)"}, "lowest_mixture_of_other_formulas": [{"formula": "H2O", "space_group": "R-3", "share_of_atoms": 0.4, "formation_energy_eV_per_atom": -1.067, "structure_is_from": "the Materials Project"}, {"formula": "N2", "space_group": "P4_2/mnm", "share_of_atoms": 0.213, "formation_energy_eV_per_atom": -0.047, "structure_is_from": "the Materials Project"}, {"formula": "Mg(OH)2", "space_group": "P-3m1", "share_of_atoms": 0.2, "formation_energy_eV_per_atom": -1.908, "structure_is_from": "the Materials Project"}, {"formula": "NH3·H2O", "space_group": "Pbca", "share_of_atoms": 0.187, "formation_energy_eV_per_atom": -0.675}], "energy_above_that_mixture_meV_per_atom": 152}, "structure": {"cell": {"a": 6.252, "b": 11.356, "c": 13.078}, "sites": [["Mg", "4a", 0, 0, 0], ["O", "8h", 0, 0.178, 0], ["O", "16n", 0.2278, 0, 0.1159], ["N", "8c", 0, 0.25, 0.25], ["N", "16m", 0, 0.1896, 0.3226], ["H", "16m", 0, 0.2291, 0.0604], ["H", "32p", 0.192, 0.0685, 0.3608]], "relaxed_in": "r²SCAN+rVV10", "before_relaxation": {"source": "a calculated one from the Materials Project", "space_group": "Fmmm", "cell": {"a": 6.651, "b": 11.341, "c": 13.246}, "sites": [["Mg", "4a", 0, 0, 0], ["O", "8h", 0, 0.1787, 0], ["O", "16n", 0.2219, 0, 0.1156], ["N", "8c", 0, 0.25, 0.25], ["N", "16m", 0, 0.1922, 0.3245], ["H", "16m", 0, 0.2299, 0.0612], ["H", "32p", 0.1971, 0.069, 0.3648]]}}, "notes_on_the_results": {"notes": ["The strongest bonds, judged by their lengths, form separate MgO₆H₁₂ and N₃ groups, and the shortest contact between those is N–H at 1.79 Å. Between atoms other than H it is O–N at 2.77 Å.", "The relaxed crystal is itself among the listed phases, one from the Materials Project, and the Materials Project or the COD lists a sample in its space group.", "No moments survive from a start with parallel spins.", "The band gap is indirect, from the zone-boundary point k = (0, 1, 1) to a point near k = (0.46, 0, 0). The least direct gap lies at the zone-boundary point k = (0, 1, 0). Here k is in the reciprocal axes of the conventional cell."]}, "run_times": {"relaxation_and_ground_state": ["The learned potential PET-MAD, first guess at the structure, which DFT may not use (25 atoms): 14 s on 4 vCPUs (Intel Xeon).", "r²SCAN+rVV10 single point (25 atoms, 45 k-points, spin-polarised): 20 s on 4 vCPUs (Intel Xeon).", "r²SCAN+rVV10 relaxation, 2 runs (25 atoms): 6 s (45 k-points, 9 steps) and 6 s (192 k-points, 2 steps) on 16 vCPUs (AMD EPYC).", "r²SCAN+rVV10 single point with band energies (25 atoms, 45 k-points, bands at 60 k-points): 6 s on 16 vCPUs (AMD EPYC).", "r²SCAN+rVV10 single point with band energies (25 atoms, 45 k-points, bands at 15 k-points): 6 s on 4 vCPUs (AMD EPYC).", "Together these used 7.5 vCPU-minutes."]}}